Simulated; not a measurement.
{"subject": "Segregation of Zn to the coincidence interface of Ru(0001) with Al-terminated α-Al2O3(0001)", "series": ["Guests at the coincidence interface of Ru(0001) with Al-terminated α-Al2O3(0001), in which the guest changes", "Zn at the interfaces of Ru (hcp), in which the other material or the faces that meet changes"], "method": "Plane-wave PAW r²SCAN, at a cutoff of 540 eV, with no spin–orbit coupling, zero-point energy or entropy. The periodic cell has 164 sites and one guest for every 0.76 nm² of the interface, 9.4 Å from its images. Its size is fixed, and its second interface, whose atoms are held, is 14.9 Å away across the Ru. The learned potential PET-MAD proposed forms at the interface from 19 starts. r²SCAN relaxed 4 of those forms, mostly the likeliest to be lowest. The perfect crystal, in a cell of 96 sites, was searched likewise. The starts had the guest both on sites and in holes, and an atom that it replaces goes to the perfect crystal. A guest beside a vacancy wasn't tried, and a large one may lie lower there. Nor was it tried on the sites of the Al2O3 or inside that, where it may lie lower. Relaxations ran to 0.015 eV/Å, looser than the program's default, on 6 k-points with a Gaussian smearing of 0.25 eV. Each energy is a single point on 31 k-points, at a smearing of 0.15 eV, with a search for lower electronic states, extrapolated to no smearing. In those the program solves a few k-points and interpolates to the rest, which isn't its default, and the search's trials take a coarser mesh. The other cells' meshes are about as dense. The other methods are such single points on r²SCAN's lowest structures, scaled to their own volume of Ru: PBEsol (510 eV, lengths × 0.9954) and RPBE (510 eV, lengths × 1.0116). Neighbours are an element's atoms up to 1.25 times as far as its nearest. A Bader charge is left out where the program warned that the basins are ill-defined. A segregation energy is a form's energy less that of the guest's lowest form in the perfect crystal, so a negative one means that the interface binds it. Whether the guest would dissolve or precipitate isn't tested.", "known_errors": "In our tests on 6 cases at interfaces, twice the area moved the lowest segregation energy by 0.04 eV on average (8% of the mean size, and at most 0.11 eV), and the change in the work of separation by 0.07 eV on average (8% of the mean size, and at most 0.18 eV). Harder searches on other potentials found a form over 0.05 eV lower, in the bulk or at the interface, in none of 20 random cases, and on the faces in 4 of 20. None of those tests had a compound wire or SiO2. ", "lab_check": "Too few measurements could be compared to pass or fail our segregation energies at interfaces. Against the only one, a loosely measured enthalpy at Al's interface with Al₂O₃, r²SCAN bound the guest too weakly, by 57% of the measured size.", "clean_interface": {"method": "r²SCAN", "surface_cells_of_wire_and_partner": [3, 1], "angle_between_their_shortest_lattice_vectors_deg": 30.0, "wire_strain_percent": 0, "partner_principal_strains_percent": [-1.6, -1.6], "wire_thickness_A": 14.9, "partner_thickness_A": 9.7, "wire_atoms_in_a_full_layer": 12, "wire_atoms_added_at_the_interface": 0, "wires_outer_layers": [{"atoms": 12, "spacing_from_the_partners_first_layer_A": 1.98}], "pairs_across_the_interface": {"Ru-Al": {"shortest_A": 2.57, "within_3.2_A": {"pairs_per_nm2": 15.8, "mean_A": 2.57}}, "Ru-O": {"shortest_A": 2.3, "within_2.54_A": {"pairs_per_nm2": 15.8, "mean_A": 2.3}}}, "work_of_separation_J_m2": 1.55, "work_of_parting_one_layer_within_the_wire_J_m2": 6.49, "found_by": "learned potentials' searches over translations and the number of the wire's atoms, with the lowest forms relaxed in r²SCAN. The orientation and termination were chosen, and the interface was kept sharp.", "works_between_the_materials": "They're of this form in a slab with the oxide's far face bare, since a second interface raises them."}, "in_the_perfect_crystal": [{"form": "in place of Ru", "r²SCAN": {"site_without_the_guest": {"neighbours": "12 Ru at a mean 2.67 Å", "Voronoi_volume_A3": 13.5}, "guest_to_neighbours_A": {"Ru": [2.66, 2.67, 2.67, 2.67, 2.67, 2.67, 2.72, 2.72, 2.72, 2.72, 2.72, 2.72]}, "guest_Voronoi_volume_A3": 13.8, "largest_move_of_the_host_A": 0.03, "guest_Bader_charge_e": 0.32}}], "cohesion": {"method": "The cell is parted between its two materials by 13 Å of vacuum, with a dipole correction, and relaxed. The change in the work of separation is the guest's energy on the faces less that in its lowest form at the interface (Rice and Wang's measure), so a positive one strengthens it and a negative one embrittles it. This is ideal brittle parting, with no plasticity, and it matters only as far as the guest gathers there. r²SCAN relaxed 3 of the potential's forms on the faces. The two materials stay joined at the cell's second interface.", "lab_check": "This sort missed its lab check, of the sign of a guest's effect on adhesion. With the guest in the lowest form that counted on either face, r²SCAN (in some cases r²SCAN+rVV10) had the right sign in 12 of 13 cases where it lowers a measured adhesion, and in 6 of 11 where it raises one (3 of 11 before we found values on oxides' faces unsound, and stopped counting them). With the guest kept on the wire's face those were 9 of 13 and 9 of 11. Most of the measurements are loose, and a bare face can be far more reactive than a real one.", "with_the_guest_on_the_face_of_the_wire": {"form": "in place of Ru, 0.2 Å beyond the outermost plane of the face of Ru", "r²SCAN": {"site_without_the_guest": {"neighbours": "9 Ru at a mean 2.66 Å"}, "guest_to_neighbours_A": {"Ru": [2.74, 2.74, 2.75, 2.75, 2.75, 2.75, 2.78, 2.78, 2.78]}, "largest_move_of_the_host_A": 0.04, "guest_Bader_charge_e": 0.23, "change_in_work_function_eV": -0.04, "segregation_energy_eV": -1.35}, "at_this_coverage": {"r²SCAN": {"J_m2": -0.11, "percent_of_the_clean_work": -6.9}}}, "with_the_guest_on_the_face_of_the_other_material": "No value is given. In this cell a guest there can trade electrons with the wire, through the second interface, which it couldn't once they were parted. "}, "structure": {"about": "The lowest form at the interface, relaxed in r²SCAN, in Å, from the guest outwards. The interface is normal to z.", "cell": [[8.113, 4.684, 0.0], [-8.113, 4.684, 0.0], [0.0, 0.0, 24.559]], "atoms": "Zn 0.00 0.00 0.00; O 0.02 -0.06 2.38; Al -1.39 0.80 1.97; Ru -0.04 -1.53 -2.15; Ru 1.31 0.80 -2.15; Ru -1.38 -2.26 -0.04; Ru 1.26 2.33 -0.04; Ru 1.26 -2.35 -0.04; Ru -1.39 0.80 -2.14; Ru 2.67 0.09 -0.04; Ru -1.39 2.42 -0.03; Ru -2.80 -0.01 -0.03; O -1.36 -2.19 2.27; O 1.18 2.33 2.27; O 1.18 -2.35 2.27; O 2.69 0.15 2.27; Al 1.30 0.81 3.27; O -1.36 2.49 2.27; Al 2.66 -1.53 1.96; O -2.88 -0.01 2.27; Ru 2.66 -1.53 -2.07; Ru -2.73 -1.53 -2.08; Ru -0.04 3.13 -2.08; Al -0.05 -1.52 3.54; Ru -0.04 0.03 -4.22; Al -2.75 -1.54 3.26; Al 2.66 3.15 1.96; Al -1.40 -3.88 1.96; Ru 1.31 -3.89 -2.09; Ru 4.02 0.81 -2.09; Ru 0.02 4.66 -0.03; Ru -4.04 2.33 -0.04; Ru -4.03 -2.35 -0.03; Ru -4.10 0.80 -2.09; O 1.33 -0.66 4.45; O 0.04 1.55 4.46; Al -0.04 3.15 3.53; O -1.50 -0.80 4.45; Ru 2.67 0.02 -4.23; Ru 1.32 -2.32 -4.23; Ru 1.32 2.38 -4.23; Ru -1.40 -2.33 -4.23; Ru -2.75 0.02 -4.23; Ru -1.39 2.37 -4.23; O -4.01 2.28 2.26; O 0.05 4.62 2.26; O 4.11 2.28 2.26; Al 1.31 -3.87 3.25; Ru 5.30 0.00 -0.04; O 2.58 1.55 4.43; Al 4.01 0.80 3.52; O 0.03 -3.15 4.43; Ru -5.45 0.10 -0.04; O -2.73 1.68 4.42; Al -4.10 0.81 3.52; Al -1.39 0.81 5.39; O 5.24 -0.01 2.27; O -5.42 0.15 2.27; Ru 5.37 -1.53 -2.09; O 2.57 -3.13 4.42; O -2.74 -3.01 4.42; Ru -5.44 -1.53 -2.07; O -4.03 -0.81 4.42; Al 1.31 0.81 5.88; O 4.09 -0.81 4.42; Al 2.66 -1.54 5.38; Ru 4.01 -2.32 -4.21; Ru -4.10 -2.32 -4.21; Al 5.36 -1.54 3.25; Ru -0.04 -1.54 -6.36; Ru 1.31 0.81 -6.36; Ru -1.39 0.81 -6.36; O -0.15 0.06 6.64; Al -2.74 -1.53 5.87; Al -1.40 -3.88 5.38; Ru 5.37 0.02 -4.22; Ru -5.45 0.02 -4.22; Ru 2.66 -1.54 -6.35; Ru 6.72 0.80 -2.07; Ru -0.04 3.15 -6.35; Ru -2.74 -1.54 -6.35; O 1.40 -2.24 6.64; O -1.38 2.26 6.64; O -2.66 0.10 6.64; Al 1.31 -3.88 5.87; O 2.69 -0.08 6.64; O -1.37 -2.43 6.64; O 1.40 2.44 6.64; Ru 4.02 0.81 -6.36; Ru 1.31 -3.88 -6.37; Ru -4.10 0.81 -6.36; Al -5.45 -1.53 5.38; Al -0.04 -1.54 7.71; O 6.63 -0.79 4.42; O 3.91 -2.28 6.63; O 3.91 2.41 6.63; Al 5.37 -1.53 5.87; Al -1.39 0.81 7.96; O -6.79 -0.65 4.42; Al -0.04 3.15 7.70; Ru 5.37 -1.53 -6.37; Ru -0.04 0.02 -8.49; Ru -5.45 -1.54 -6.37; Al 2.66 -1.53 7.96; O -5.43 -0.08 6.63; O 5.45 0.10 6.63; Al 4.02 0.81 7.70; Al -4.10 0.81 7.70; Ru 2.66 0.02 -8.51; Ru 1.31 -2.32 -8.51; Ru 1.31 2.37 -8.51; Ru -1.39 -2.32 -8.51; O 1.27 -0.81 8.80; O -1.33 -0.76 8.80; Ru -1.39 2.37 -8.51; Ru -2.74 0.02 -8.51; O -0.07 1.65 8.80; Al -1.39 -3.88 7.96; Ru 8.07 0.02 -4.21; Ru 6.72 0.80 -6.37; O -0.07 -3.03 8.80; O 2.73 1.58 8.80; O -2.78 1.53 8.80; Al 1.31 0.81 9.42; Ru 4.01 -2.32 -8.50; O 3.99 -0.69 8.80; O 1.27 3.87 8.80; Ru -4.10 -2.32 -8.50; O 2.73 -3.10 8.80; O -4.13 -0.69 8.80; Al -5.45 -1.53 7.96; Al -2.75 -1.53 9.42; Ru 5.37 0.02 -8.50; Ru -5.45 0.02 -8.50; Al 1.31 -3.88 9.42; O 7.97 0.06 6.63; O 5.33 1.53 8.80; Ru -0.04 -1.53 -10.62; Ru -1.39 0.81 -10.63; Ru 1.31 0.81 -10.66; Al 5.37 -1.53 9.42; Ru 2.66 -1.54 -10.62; Ru -0.04 3.15 -10.62; Ru -2.75 -1.54 -10.65; O 6.79 -0.76 8.80; Ru 4.02 0.81 -10.62; Ru -1.39 -3.88 -10.62; Ru -4.10 0.81 -10.62; Ru 1.31 -3.88 -10.65; Ru 8.07 0.02 -8.50; Ru -0.05 0.02 11.87; Ru 5.37 -1.54 -10.65; Ru -5.45 -1.53 -10.62; Ru 1.31 -2.31 11.87; Ru 2.67 0.02 11.87; Ru -1.39 -2.32 11.87; Ru 1.31 2.38 11.87; Ru -1.39 2.37 11.87; Ru -2.75 0.03 11.87; Ru 4.01 -2.32 11.87; Ru 4.01 2.36 11.87; Ru 5.37 0.03 11.87; Ru -5.44 0.02 11.87; Ru 8.07 0.02 11.87"}, "run_times": ["relaxations with the learned potential PET-MAD, which propose the guest's sites, 3 runs (96 to 164 atoms): 134 to 378 s each on 16 vCPUs (AMD EPYC).", "r²SCAN relaxation, 9 runs (96 to 164 atoms): 108 to 1,353 s each on 8 vCPUs (AMD EPYC, Intel Xeon).", "r²SCAN single point, with a search for lower electronic states, in the DFT code, 5 runs (96 to 164 atoms): 428 to 1,752 s each on 16 vCPUs (AMD EPYC, Intel Xeon).", "PBEsol stresses of the perfect crystal, for its lattice, in the DFT code (2 atoms): 13 s on 16 vCPUs (AMD EPYC).", "PBEsol single point, with a search for lower electronic states, in the DFT code, 2 runs (96 atoms): 361 to 506 s each on 8 vCPUs (AMD EPYC).", "RPBE stresses of the perfect crystal, for its lattice, in the DFT code (2 atoms): 13 s on 16 vCPUs (AMD EPYC).", "RPBE single point, with a search for lower electronic states, in the DFT code, 2 runs (96 atoms): 391 to 560 s each on 8 vCPUs (AMD EPYC).", "r²SCAN single point, with a search for lower electronic states, in the DFT code, in which at least one calculation stopped for want of memory, 2 runs (164 atoms): 1,626 to 2,087 s each on 16 vCPUs (AMD EPYC, Intel Xeon).", "r²SCAN single point, with a search for lower electronic states, in the DFT code, 3 runs (164 atoms): 76 to 89 s each on one H100.", "PBEsol single point, with a search for lower electronic states, in the DFT code, 2 runs (164 atoms): 31 to 45 s each on one H100.", "PBEsol single point, with a search for lower electronic states, in the DFT code, 2 runs (164 atoms): 27 to 37 s each on one H200.", "RPBE single point, with a search for lower electronic states, in the DFT code, 2 runs (164 atoms): 30 to 43 s each on one H100.", "RPBE single point, with a search for lower electronic states, in the DFT code, 2 runs (164 atoms): 28 to 42 s each on one H200.", "r²SCAN relaxation (164 atoms): 19 s on one H200.", "r²SCAN relaxation, 4 runs (164 to 165 atoms): 16 s each on one H100.", "r²SCAN single point, with a search for lower electronic states, in the DFT code (164 atoms): 70 s on one H200."]}